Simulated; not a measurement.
{"material": "amorphous Si₆₂Al₃₈ oxide", "nominal_atomic_percent": {"Al": 13.52, "O": 64.41, "Si": 22.06}, "how_its_cells_were_made": "The learned potential PET-MAD-S 1.6 cooled 6 melts of about 103 atoms (starting temperature 3800 to 4400 K) at 83 to 96 K/ps, with its pressure corrected to DFT's, to 45% of their starting temperature, and then to 300 K in a few ps. VASP, in r²SCAN+rVV10 without spin, then relaxed each glass's atoms and volume at 0 K. Springs kept the hot anions from pairing. So fast a quench leaves more disorder than a real glass has, and the composition may really crystallise or unmix.", "cell": "Number 5 of 6. One cell's values scatter about the glass's.", "atoms_in_the_cell": {"Al": 14, "O": 67, "Si": 23}, "structure": {"method": "A learned potential's quench, last relaxed in r²SCAN+rVV10 by our DFT code.", "cubic_cell_side_angstrom": 11.536, "positions_angstrom": {"Al": [[2.59, 8.63, 8.82], [6.98, 4.02, 7.88], [4.53, 9.41, 1.33], [0.87, 4.38, 6.73], [6.12, 11.21, 10.99], [1.49, 2.34, 0.01], [9.48, 7.6, 5.81], [6.46, 4.54, 2.8], [8.41, 1.66, 2.95], [9.75, 4.79, 7.01], [6.45, 8.56, 10.7], [2.94, 5.11, 4.65], [0.05, 4.55, 1.97], [7.84, 6.41, 0.84]], "O": [[6.14, 9.77, 1.98], [3.66, 9.95, 8.48], [1.81, 3.16, 10.09], [8.71, 10.15, 8.66], [0.2, 7.67, 0.34], [3.78, 1.99, 8.85], [2.82, 1.35, 0.5], [9.29, 2.08, 4.37], [5.68, 7.34, 5.39], [4.89, 0.37, 7.14], [5.26, 5.24, 1.84], [1.56, 5.88, 9.8], [10.15, 4.31, 1.15], [1.89, 3.27, 7.45], [6.27, 9.76, 7.61], [6.44, 9.72, 4.57], [3.62, 4.65, 8.85], [9.38, 0.34, 10.6], [10.89, 7.29, 9.46], [8.65, 7.85, 1.32], [7.84, 5.6, 2.45], [3.07, 6.25, 3.4], [6.12, 2.6, 7.92], [8.99, 5.87, 5.8], [4.2, 8.66, 3.62], [8.66, 4.02, 8.0], [8.4, 8.41, 6.79], [10.82, 8.58, 2.67], [4.27, 9.57, 6.02], [1.76, 7.8, 7.49], [6.27, 7.03, 0.18], [2.42, 3.54, 4.15], [8.88, 7.4, 4.0], [9.57, 4.59, 3.81], [9.24, 1.31, 1.54], [3.45, 10.67, 1.82], [1.93, 1.19, 2.92], [5.89, 0.51, 9.54], [6.19, 0.88, 0.7], [4.46, 1.44, 2.64], [4.47, 4.93, 5.4], [10.86, 3.73, 5.93], [7.21, 8.03, 9.25], [1.29, 9.08, 9.91], [11.18, 7.56, 5.87], [1.6, 5.69, 5.79], [7.57, 10.05, 10.99], [10.24, 9.45, 10.74], [3.69, 7.36, 9.39], [3.87, 5.58, 11.26], [2.02, 8.12, 4.89], [6.89, 5.15, 4.52], [5.15, 9.7, 11.17], [11.43, 1.69, 0.12], [6.85, 2.77, 2.61], [0.02, 3.18, 3.4], [8.58, 9.87, 3.09], [10.76, 4.74, 10.22], [7.03, 0.44, 3.16], [4.1, 7.72, 1.26], [8.32, 5.34, 11.14], [0.33, 6.15, 2.48], [1.81, 8.36, 2.34], [1.48, 3.5, 1.55], [9.09, 2.81, 10.89], [6.39, 5.44, 7.15], [11.29, 5.3, 7.8]], "Si": [[4.75, 10.31, 7.39], [7.64, 9.05, 8.06], [9.02, 10.37, 10.23], [3.21, 5.9, 9.8], [0.42, 7.66, 1.93], [9.23, 8.45, 2.66], [9.55, 4.31, 11.2], [5.97, 1.38, 2.17], [7.01, 10.26, 3.18], [11.48, 8.45, 10.47], [2.79, 7.82, 3.5], [8.46, 5.74, 4.1], [4.78, 6.38, 0.78], [3.15, 0.68, 1.9], [1.22, 7.39, 6.07], [1.62, 2.75, 3.04], [9.84, 1.53, 0.05], [2.77, 3.23, 8.82], [5.14, 8.81, 4.93], [0.02, 5.83, 9.38], [10.3, 3.31, 4.44], [5.19, 1.37, 8.39], [5.77, 5.76, 5.73]]}}, "density": {"method": "The volume that VASP's r²SCAN+rVV10 gave after the learned potential's quench.", "known_error": "It was 4% from the measured density (root mean square) in 45 oxide glasses and dense films.", "g_per_cm3": 2.27}, "thermal_conductivity": {"method": "Calculated by the harmonic theory of Allen and Feldman, in r²SCAN+rVV10 without spin, by our plane-wave PAW DFT code. That relaxed the cell's atoms again at its volume, to 0.003 eV/Å, and found its force constants by perturbation theory, at 500 eV and Γ. They were interpolated to 4×4×4 wavevectors, with the long-ranged forces of the Born charges. A mode's diffusivity sums its couplings to the others by the heat flux, and we gave that sum's delta function a Gaussian's standard deviation of 1.4 meV, which is four spacings of the lower half of the modes. The modes have Bose–Einstein statistics, and the structure is frozen at every temperature. Anharmonicity, the long free paths of sound waves, any electrons' heat and a film's interfaces are left out.", "known_error": "It usually reads low, and it failed its check on films. For about 55 bulk oxide glasses at room temperature, it gave a median 0.8 of the measured value, and 0.65 to 1.1 for eight in ten. About a quarter of those were measured as diffusivities, which we multiplied by our own heat capacities. For 19 oxide and nitride films the median was 0.8 too, but that range was 0.5 to 1.6, and it predicted the changes between one laboratory's films no better than assuming none. In–Zn and In–Ga–Zn oxides read 0.45 to 0.75, and no oxide of Hf or Zr could be checked. Other temperatures are nearly unchecked, and the cold values can be much lower still, as Si₃N₄'s was at 100 K.", "at_300_k_w_per_m_k": 0.895, "along_x_y_and_z_at_300_k_w_per_m_k": [1.01, 0.883, 0.793], "by_temperature_w_per_m_k": {"100 K": 0.431, "150 K": 0.608, "200 K": 0.734, "250 K": 0.826, "300 K": 0.895, "400 K": 0.991, "500 K": 1.05, "600 K": 1.09}}, "dielectric_response": {"method": "Perturbation theory in r²SCAN+rVV10 by our DFT code, on a shifted 2×2×2 mesh, with the ions' part from the harmonic modes at Γ. One soft mode can dominate that part in a cell.", "known_error": "These weren't themselves checked against measurements. In 356 oxide cells both constants were a median 2% above those of a method in VASP, whose static constant erred by about 25% against measured oxides. That one was 1.6 to 1.8 times too high for five of nine films with much La or Zr, and only 0.4 to 0.6 of the four highest measured constants, those of Nb₂O₅, SrTa₂O₆, LaLuO₃ and a bismuth borate.", "electronic_dielectric_constant": 2.21, "static_dielectric_constant": 4.46, "mean_born_charges_e": {"Al": 2.61, "O": -1.63, "Si": 3.15}}, "run_times": ["r²SCAN+rVV10 relaxation, perturbation theory with a field and Allen–Feldman sums in our DFT code (104 atoms): 470 s on 16 vCPUs (AMD EPYC)."]}